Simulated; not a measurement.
{"formula": "LiTlZn2O4", "space_group": "I-42m", "property": "refractive index and optical absorption", "method": {"name": "r²SCAN by independent particles, moved to HSE06's gap, without excitons, local fields, phonons or spin–orbit coupling", "program": "dft", "known_error": "In our tests on 54 crystals with direct gaps over 1.2 eV, it missed the refractive index measured below the gap by 3% on average, while Abbe numbers were about a quarter too high, and absorption near the edge was often only half the measured."}, "notes": ["The onsets share the error of HSE06's gap. In our tests on 31 oxides and halides of Zn, Cd, Ga, In, Ge, Sn or Sb, HSE06's gap was nearly always narrower than the measured one, by 0.55 eV on average.", "The remaining notes are on the crystal's structure and ground state.", "The gap of an oxide of Zn, Cd, In or tetravalent Sn in r²SCAN is often half the real one."], "caution": "Some of these results are doubtful; see the notes after them.", "structure": {"cell": {"a": 4.603, "c": 9.551}, "sites": [["Li", "2a", 0, 0, 0], ["Tl", "2b", 0, 0, 0.5], ["Zn", "4d", 0, 0.5, 0.25], ["O", "8i", 0.2322, 0.2322, 0.1332]], "relaxed_in": "r²SCAN", "starting_structure": "a calculated one from the Alexandria database"}, "values": {"refractive_index_at_long_wavelengths": 2.15, "electronic_permittivity": 4.6, "refractive_index_at_589_nm": 2.44, "refractive_index_at_589_nm_by_polarisation": {"across c": 2.44, "along c": 2.45}, "birefringence_at_long_wavelengths": 0.01, "birefringence_at_589_nm": 0.013, "abbe_number": null, "onset_of_direct_absorption_at_1_per_μm_eV": 1.85, "onset_above_band_gap_eV": 0.01, "onset_of_direct_absorption_at_10_per_μm_eV": 2.31, "direct_absorption_at_589_nm_per_μm": 7.9, "efficiency_of_an_ideal_solar_cell_0.5_μm_thick_by_direct_absorption_percent": 25.8}, "ground_state": {"method": "r²SCAN", "program": "dft", "energy_above_hull_meV_per_atom": 27, "magnetic_order": "none"}, "notes_on_the_results": {"notes": ["Every transition is moved up by 1.09 eV, which makes the least direct gap 1.84 eV, as in HSE06. That is also its band gap.", "The transition across r²SCAN's least direct gap, at Γ, is allowed: its Kane energy 2|p|²/m is 2.25 eV, as a mean over polarisations (3.4 across c and 0.00 along c). That is summed over the 2 transitions within about 0.03 eV of the lowest. Another strong transition lies only 0.05 eV higher, and isn't counted.", "The polarisations' onsets lie close together: their spread, from where one reaches 1 per μm to where all do, is 0.05 eV.", "Up to 9 eV, the mean ε₂, smoothed by 0.1 eV, has peaks of 4.1 at 4.8 eV and 2.8 at 7.8 eV.", "Light of 589 nm lies above the direct gap, so the index there is the real part of a complex one, which we haven't tested and which can change fast with the wavelength. The mean index doesn't rise from 656 nm to 486, where it is 2.58 and 2.26, so it has no Abbe number.", "Sunlight (AM1.5G) offers 18.5 mA/cm² above the band gap of 1.84 eV, of which a film 500 nm thick on a mirror, with no reflection at its front, absorbs 18.2. With only the radiative loss of a perfect absorber with that gap, a film's efficiency would be 25.8%. That is as uncertain as the absorption near the edge.", "The shift exceeds the gap that it corrects, so the strength of the absorption near the edge is uncertain."]}, "run_times": {"this_property": ["HSE06 single point (8 atoms, 147 k-points): 10 s on 16 vCPUs (Intel Xeon).", "r²SCAN single point with independent-particle optics (8 atoms, 400 k-points, 200-point k-mesh for the optics, 56 bands, k·p interpolation between the k-points): 31 s on 4 vCPUs (Intel Xeon).", "r²SCAN single point with independent-particle optics (8 atoms, 400 k-points, 1 k-point for the optics, 11 empty bands): 14 s on 4 vCPUs (Intel Xeon).", "Together these used 5.7 vCPU-minutes."]}}